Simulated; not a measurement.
{"formula": "BeS", "space_group": "P6_3mc", "property": "piezoelectric response", "method": {"name": "r²SCAN, from the Berry phases and stresses of strained cells, the Born charges and the vibrations at Γ, at 0 K", "program": "dft", "known_error": "In our tests of r²SCAN on three crystals like wurtzite, d₃₃ was 2 to 20% from the measured one, and a soft crystal's coefficients, or those whose electrons' and atoms' parts largely cancel, can be much further off."}, "notes": ["The coefficients are the independent ones of one domain, in Voigt's notation, with x along a and y in the plane of a and b. e is for a held strain, and d for a free crystal. Both change sign in the inverted crystal.", "The remaining notes are on the crystal's structure and ground state.", "The gap in r²SCAN is typically 20 to 30% too narrow, by our tests."], "caution": "Some of these results are doubtful; see the notes after them.", "values": {"largest_longitudinal_e_C_per_m2": 0.31, "largest_longitudinal_d_pC_per_N": 1.6, "largest_shear_d_pC_per_N": 2.0, "size_of_hydrostatic_d_pC_per_N": 0.4, "largest_longitudinal_g_mV_m_per_N": 23.8, "largest_thickness_coupling_k2_percent": 0.7, "largest_shear_thickness_coupling_k2_percent": 0.4, "largest_clamped_film_e31f_C_per_m2": 0.18, "largest_harvesting_figure_GPa": 0.51, "e_C_per_m2": {"e15": 0.09, "e31": 0.09, "e33": -0.31}, "d_pC_per_N": {"d15": 1.5, "d31": 0.6, "d33": -1.6}, "elastic_constants_GPa": {"C11": 197, "C12": 55.7, "C13": 36.4, "C33": 226, "C44": 58.1}}, "structure": {"cell": {"a": 3.434, "c": 5.661}, "sites": [["Be", "2b", "1/3", "2/3", 0], ["S", "2b", "1/3", "2/3", 0.374]], "relaxed_in": "r²SCAN", "starting_structure": "a calculated one from the Alexandria database"}, "ground_state": {"method": "r²SCAN", "program": "dft", "energy_above_hull_meV_per_atom": 8, "magnetic_order": "none"}, "notes_on_the_results": {"notes": ["The longitudinal e is largest in size along c, at −0.31 C/m². Of that, −0.78 comes from the electrons with the atoms held, and +0.47 from the atoms' shifts, which follow the vibration at 556 cm⁻¹ (78% Be and 22% S, by kinetic energy).", "A plate's most nearly longitudinal thickness vibration has a coupling k² of up to 0.7%, with the plate's normal along c. Along it, the static permittivity with the cell held is 7.3, and the stiffness against stretching is 226 GPa. A shear thickness vibration's k² is up to 0.4%, with the normal along any direction 35° from c. Its motion is along (x, y, z) = (0.90, 0.00, −0.44) if the normal lies between x and z, with an e of 0.15 C/m² in size and a stiffness at zero field of 81.6 GPa. The static permittivity along that normal is 7.2.", "In a film that its substrate holds in the plane, the transverse coefficient e₃₁,f, which is the charge on its faces for a stretch in the plane, is up to 0.18 C/m² in size, with the film's normal along any direction 63° from c. With that normal, e₃₁,f is −0.18 C/m² for a stretch along (x, y, z) = (−0.46, 0.00, 0.89) if the normal lies between x and z, against +0.02 for one across that. Of the −0.18, −0.64 comes from the electrons with the atoms held, and +0.46 from the atoms' shifts, to which the vibration at 566 cm⁻¹ (78% Be and 22% S, by kinetic energy) gives +0.34. The harvesting figure e₃₁,f²/ε is up to 0.51 GPa, with the normal along any direction 63° from c, where the film's relative permittivity is 7.0.", "In size, the largest longitudinal d is 1.6 pC/N, along c. The largest voltage coefficient g of a plate with electrodes on its faces, which is d over the free crystal's permittivity, both along its normal, is 23.8 mV m/N, along c. The largest shear coefficient of any cut is 2.0 pC/N in size, with the field along any direction 31° from c, and the shear in a plane that contains the field. The hydrostatic coefficient, which is the polarisation that an equal pressure on all sides gives, is 0.4 pC/N in size. For a field along the polar axis, in whichever sense gives the larger result, the least of the three principal strain coefficients is −0.6 pC/N. That is no further from zero than its error of 0.8 pC/N, so its sign isn't settled.", "The electrons' and the atoms' parts largely cancel, so e and the figures that follow from it are rough.", "The remaining notes are on the crystal's structure and ground state.", "The crystal lies 8 meV per atom above another structure of this formula, a measured one (COD 9008836) in space group F-43m."]}, "run_times": {"this_property": ["r²SCAN DFPT Γ-point phonons, permittivity and Born charges with their ground state (4 atoms, 196 k-points, further k-points of its own for the field's response): 13 s on 4 vCPUs (Intel Xeon).", "r²SCAN single point with Berry-phase polarisation, 5 runs (4 atoms, 245 k-points): 4 to 6 s each on 4 vCPUs (Intel Xeon), summing to 25 s.", "Together these used 2.5 vCPU-minutes."]}}